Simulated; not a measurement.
{"formula": "ZrO2", "space_group": "Pnma", "property": "dielectric response", "method": {"name": "r²SCAN perturbation theory, at 0 K", "program": "dft", "known_error": "In our tests against measurements, in r²SCAN, electronic permittivities under 5, in transition metals' compounds, were typically 10% off (4 crystals), and static ones under 20 were 4% off (85, mostly measured at room temperature)."}, "notes": ["The indices and the reflectance, at normal incidence, hold well below the gap and above the vibrations, and the polarisability is by Clausius and Mossotti's relation. A single permittivity is a mean over directions, and the single index and the reflectance follow from the mean electronic permittivity. The principal indices are listed lowest first, and the birefringence is their spread.", "Tensors have x along a and y in the plane of a and b, and a Born tensor is that of the atom at its site's listed position, with a row for each direction of the field. An element's sites are numbered in the structure's order.", "The listed frequencies are harmonic, at Γ and transverse, with each degenerate set given once. Stability away from Γ wasn't calculated.", "The remaining notes are on the crystal's structure and ground state.", "The gap in r²SCAN is typically 20 to 30% too narrow, by our tests."], "caution": "Some of these results are doubtful; see the notes after them.", "structure": {"cell": {"a": 10.593, "b": 3.491, "c": 3.836}, "sites": [["Zr", "4c", 0.134, 0.25, 0.086], ["O", "4c", 0.2173, 0.25, 0.595], ["O", "4c", 0.4604, 0.25, 0.7077]], "relaxed_in": "r²SCAN", "starting_structure": "a calculated one from the Open Quantum Materials Database"}, "values": {"static_permittivity": 17.9, "electronic_permittivity": 4.75, "ionic_permittivity": 13.2, "refractive_index": 2.18, "principal_refractive_indices": [2.136, 2.157, 2.244], "birefringence": 0.108, "reflectance_below_the_gap": 0.138, "electronic_polarisability_Å3_per_formula_unit": 4.7, "static_permittivity_tensor": [[15.4, 0, 0], [0, 25.6, 0], [0, 0, 12.8]], "electronic_permittivity_tensor": [[4.65, 0, 0], [0, 5.04, 0], [0, 0, 4.56]], "born_charges_e": [{"site": "Zr", "mean": 5.09, "tensor": [[4.93, 0, 0.15], [0, 5.54, 0], [0.13, 0, 4.81]]}, {"site": "O1", "mean": -2.6, "tensor": [[-2.27, 0, 0.09], [0, -2.08, 0], [0.14, 0, -3.46]]}, {"site": "O2", "mean": -2.49, "tensor": [[-2.66, 0, 0.25], [0, -3.46, 0], [0.15, 0, -1.35]]}], "infrared_active_frequencies_cm-1": [142, 209, 219, 315, 325, 365, 436, 452, 458, 623, 635, 689], "permittivity_that_each_adds": [0.0, 4.89, 0.0, 0.3, 0.34, 3.19, 0.64, 1.79, 1.97, 0.01, 0.04, 0.0], "other_optical_frequencies_cm-1": [61, 86, 135, 158, 170, 212, 216, 294, 337, 402, 410, 439, 445, 463, 493, 529, 565, 606, 632, 632, 636], "highest_polar_longitudinal_frequency_cm-1": 736}, "measured": ["Measured on ZrO2 (phase not stated): electronic permittivity 4.8 (refractive index squared).", "Measured on ZrO2 (monoclinic, P21/c): highest zone-centre phonon 757 cm⁻¹ (highest Raman-active mode, Raman spectroscopy).", "Measured on ZrO2 (monoclinic, P21/c): highest zone-centre phonon 753 cm⁻¹ (powder, Raman spectroscopy).", "Measured on ZrO2 (phase not stated): refractive index 2.19.", "Measured on ZrO2 (phase not stated): refractive index 2.1 (at 633 nm).", "Measured on ZrO2 (phase not stated): refractive index 2.05 (at 525 nm, approximate, for 500-550 nm).", "Measured on ZrO2 (baddeleyite, P21/c): size of the birefringence 0.07 (greatest minus least index).", "Measured on ZrO2 (baddeleyite, P21/c): size of the birefringence 0.07 (single crystal, at 589 nm).", "Measured on ZrO2 (phase not stated): size of the birefringence 0.07.", "Measured on ZrO2 (phase not stated): static permittivity 25 (approximate value).", "Measured on ZrO2 (phase not stated): static permittivity 25.", "Measured on ZrO2 (fluorite, Fm-3m): zone-centre LO phonon 680 cm⁻¹."], "ground_state": {"method": "r²SCAN", "program": "dft", "energy_above_hull_meV_per_atom": 21, "magnetic_order": "none"}, "notes_on_the_results": {"notes": ["The k-mesh may be coarse for the vibrations. It wasn't refined further, since a small error in their forces would change the static permittivity by under 4%.", "Of the 13.2 that the ions add to the mean permittivity, 4.89 comes from the vibration at 209 cm⁻¹ (kinetic energy 86% O and 14% Zr), 3.19 from that at 365 cm⁻¹ (74% O and 26% Zr) and 1.97 from that at 458 cm⁻¹ (88% O and 12% Zr). The polar vibrations' mean frequency, weighted by what each adds and taken over inverse squares, is 284 cm⁻¹.", "The lowest optical vibration's kinetic energy is 83% Zr and 17% O, and the highest one's 84% O and 16% Zr.", "The structure's symmetry forbids piezoelectricity.", "The remaining notes are on the crystal's structure and ground state.", "The crystal lies 21 meV per atom above another structure of this formula, a measured one (COD 2300296) in space group P2_1/c."]}, "run_times": {"this_property": ["r²SCAN DFPT Γ-point phonons, permittivity and Born charges with their ground state (12 atoms, 72 k-points, further k-points of its own for the field's response): 27 s on 16 vCPUs (Intel Xeon)."]}}